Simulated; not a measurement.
{"formula": "ScPt3", "space_group": "Pm-3m", "property": "relaxed structure and ground state", "method": {"name": "RPBE", "program": "dft", "in_general": "The crystal is relaxed with density functional theory in a plane-wave PAW code, using RPBE, a GGA functional, with spin. DFT starts from a learned potential's guess (PET-MAD or PET-OMat) where that lies near the starting structure, and from the starting structure too where the guess goes far. A few collinear magnetic orders are tried wherever a moment survives, and the relaxation keeps the starting symmetry unless such an order lowers it. All this is at 0 K, for perfectly ordered crystals, without zero-point energy, spin–orbit coupling, a Hubbard U or long-range dispersion forces."}, "structure": {"cell": {"a": 4.033}, "sites": [["Sc", "1a", 0, 0, 0], ["Pt", "3c", 0, 0.5, 0.5]], "relaxed_in": "RPBE", "starting_structure": "a measured one from the Crystallography Open Database", "before_relaxation": {"space_group": "Pm-3m", "cell": {"a": 3.954}, "sites": [["Sc", "1a", 0, 0, 0], ["Pt", "3c", 0, 0.5, 0.5]]}}, "values": {"volume_Å3_per_atom": 16.39, "density_g_per_cm3": 15.96, "formation_energy_eV_per_atom": -1.022, "band_gap_eV": 0.0, "magnetic_order": "none"}, "measured": ["Measured at an unlisted temperature: a = 3.954 Å (Bronger, Journal of the Less-Common Metals 12, 63, 1967; COD 1523300). The relaxed volume is 6.1% larger."], "notes_on_the_results": {"notes": ["Relaxed ScPt₃: space group Pm-3m, 4 atoms in the primitive cell, 16.39 Å³ per atom, 15.96 g/cm³", "Neighbours: Sc has 12 Pt at 2.85 Å [cuboctahedron]. Pt has 4 Sc at 2.85 Å and 8 Pt at 2.85 Å [cuboctahedron].", "Formation energy: −1.022 eV per atom, from hcp Sc (space group P6_3/mmc, ferromagnetic in RPBE, unlike the real metal) and fcc Pt (space group Fm-3m).", "Magnetism: no moments. No lower state came from starting with parallel spins.", "Band gap (RPBE): none, so it is a metal. The density of states at the Fermi level, averaged over about 0.1 eV, is 0.82 per eV per atom."]}, "run_times": {"this_calculation": ["RPBE single point, 4 runs (4 atoms): from 3 s (500 k-points, light settings) to 12 s (128 k-points, spin-polarised) on 4 vCPUs, summing to 22 s.", "RPBE relaxation, 2 runs (4 atoms): 8 s (3,456 k-points, 4 steps) and 13 s (686 k-points, 5 steps) on 4 vCPUs.", "RPBE single point with band energies (4 atoms, 686 k-points, bands at 140 k-points): 4 s on 4 vCPUs (AMD EPYC).", "Together these used 3.1 vCPU-minutes."]}}